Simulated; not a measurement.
{"step": "Al(CH3)BrCl* → Al(CH3)Cl* + Br*", "face": "γ-TiAl(110)", "about": "Part of a network of reactions for the thermal atomic layer deposition of TiAl on itself. The slab was cut from the crystal at rev-vdW-DF2's lattice (a = 2.808, c = 4.064 Å), and is 8.4 Å thick, with its lowest 57% of atoms held and Al outermost. Its indices are those of the usual four-atom cell, whose a is √2 times that one. In rev-vdW-DF2 it had the lowest surface energy, by only 1 to 3%, of 8 endings of 5 low-index faces that aren't polar, each in its smallest cell, at chemical potentials midway between those of the film's equilibria with its two neighbouring solids. In rev-vdW-DF2's tests of this slab with Cl, CO and an adatom, a finer k-mesh than the energies' moved an energy of adsorption by up to 0.02 eV (1.3%), a wider cell (where the site was the same) by 0.02 eV (1.4%), and more held layers by 0.09 eV (6.0%), where the percentages are of those energies' mean size. The film is taken to be this form of the crystal, though it may grow in another, or be amorphous. The clean slab has no moment in rev-vdW-DF2, but r²SCAN+rVV10 has a magnetic state that is 5 meV an atom lower, which isn't used.", "method": "Plane-wave PAW DFT in our DFT code. rev-vdW-DF2 made the structures and vibrations, from starts that learned potentials proposed, and r²SCAN+rVV10, optB88-vdW and RPBE are single points on those structures. optB88-vdW is close kin to rev-vdW-DF2, so their agreement shows little, and RPBE has no dispersion, so it binds large fragments too weakly. A star marks what is adsorbed. Each fragment is alone in its cell on a clean face, where a film that grows is crowded and rough. Energies are electronic, with no zero-point energy unless they say so. The slab is Al48Ti36, with its lowest 48 atoms held, in a cell of 1.37 nm² by 25 Å, with a dipole correction. Its k-mesh is 2×2 shifted for structures and 3×3 for energies, which are extrapolated from a Gaussian smearing of 0.2 eV. Each energy had a search for lower electronic states. rev-vdW-DF2's also tested for a magnet, and the other methods have spin only where it found one. Wavenumbers are with the slab held still, so by the reduced mass the stretch of a bond to one of its atoms is too low, by up to about half where that atom is much the lighter. Reactants and products are each at their lowest found, and apart, from runs that aren't among those timed here. Free molecules and solids were relaxed in rev-vdW-DF2 too, in cells and meshes of their own, and each method has one cutoff for them and the slab. Atoms count as bonded within 1.22 times the sum of their covalent radii plus 0.1 Å, and hollows of different stacking aren't told apart.", "search": "The learned potential PET-MAD began 18 scans and 40 guesses with the bonds half made, and refined the lowest, which it also tried at 24 other places. Another learned potential climbed from 32 copies of the lowest tops. DFT tried 3 of the lowest paths, and a lower one may exist. Moves between sites and conformers are taken to be faster than the step. One calculator jumped between all these structures, which is the likely cause of any warning on its trajectory's energy.", "known_errors": ["Against 15 barriers of small molecules on Ru, Rh, Ir and NiAl, derived from measurements (three are those of functionals that match molecular beams, one of them RPBE), the mean absolute error was 0.41 eV (46% of the mean size) in rev-vdW-DF2, 0.50 (55%) in r²SCAN+rVV10, 0.35 (39%) in optB88-vdW and 0.16 (18%) in RPBE. On average rev-vdW-DF2 put the 7 from the gas 0.56 eV (77%) too low, the 5 splittings on the surface 0.29 eV (31%) too low and the 3 recombinations 0.28 eV (22%) too high. In rev-vdW-DF2, 29 differences between them of over 0.2 eV (0.87 on average) were 58% off, and 86% had the right sign. So rev-vdW-DF2 missed our pass mark (0.2 eV and 25%, with differences under 50% off and 85% right in sign). RPBE met it. Trends between faces are barely tested. No measured case had a halogen, a precursor or a large ligand, or was on Mo or a silicide.", "In all 26 whole reactions that were checked against tabulated enthalpies (of metal halides, carbonyls and RuO₄), all four methods put the way from the gaseous precursor to the film too far uphill, by a mean 1.6 to 1.9 eV a molecule (47% to 57% of the mean size). Their spread doesn't show this error, and how it's shared among the steps is unknown.", "A random 162 steps were searched again on PET-MAD alone, about three times as hard and from another seed. In rev-vdW-DF2 its top was over 0.1 eV lower (about 14% of a typical barrier) in 24, and that much higher in 11. Only 10 of the lower ones were converged saddles that lead to the products, and those were at most 0.5 eV lower.", "As a test of the program alone, VASP made r²SCAN+rVV10 single points on the same structures for 1099 steps of smaller fragments without spin. Its barriers differed from our DFT code's by a mean 0.004 eV (0.6% of their mean size), and by at most 0.03."], "outcome": "The top is a saddle that was converged on DFT's forces, with a negative curvature along its mode. DFT relaxations from its two sides gave the structures before and after it. Those could stop at 0.05 eV/Å, so either may be a shelf and no true minimum.", "top_above_the_reactants_eV": {"rev-vdW-DF2": 0.12, "r²SCAN+rVV10": 0.15, "optB88-vdW": 0.13, "RPBE": 0.14, "range": "0.03 eV, 22% of their mean size (0.03 eV without RPBE)"}, "top_above_the_free_molecule_eV": {"rev-vdW-DF2": -1.64, "r²SCAN+rVV10": -1.74, "optB88-vdW": -1.64, "RPBE": -0.83, "range": "0.91 eV, 62% of their mean size (0.10 eV without RPBE)", "signs": "agree"}, "reaction_energy_eV": {"rev-vdW-DF2": 0.11, "r²SCAN+rVV10": 0.14, "optB88-vdW": 0.13, "RPBE": 0.07, "range": "0.07 eV, 62% of their mean size (0.03 eV without RPBE)", "signs": "agree"}, "rates": {"about": "By transition-state theory, at kT/h over the highest in free energy of the top and the two sides, with no tunnelling, diffusion or count of equivalent paths. Where two fragments meet, a constant is per site, and is to be multiplied by both coverages. The adsorbate's atoms vibrate harmonically on a rigid slab, with imaginary modes and those under 50 cm⁻¹ raised to that, which understates the entropy of what is loosely bound.", "°C": [200, 300, 400], "forward": {"rev-vdW-DF2_zero_point_change_to_the_top_eV": -0.01, "rev-vdW-DF2_prefactor_over_the_top_at_300_°C_per_s": "2.7e+12", "log10_rate_constant_per_s": {"rev-vdW-DF2": [11.2, 11.4, 11.6], "r²SCAN+rVV10": [10.9, 11.1, 11.3], "optB88-vdW": [11.1, 11.4, 11.5], "RPBE": [11.0, 11.3, 11.4], "range": [0.3, 0.3, 0.3], "range_without_RPBE": [0.3, 0.3, 0.3]}}, "backward": {"rev-vdW-DF2_zero_point_change_to_the_top_eV": 0.0, "rev-vdW-DF2_prefactor_over_the_top_at_300_°C_per_s": "1.1e+12", "log10_rate_constant_per_s": {"rev-vdW-DF2": [11.9, 12.0, 12.0], "r²SCAN+rVV10": [11.9, 11.9, 12.0], "optB88-vdW": [12.1, 12.1, 12.1], "RPBE": [11.3, 11.4, 11.5], "range": [0.8, 0.7, 0.6], "range_without_RPBE": [0.2, 0.2, 0.1]}}, "from_the_gas": {"about": "Of an ideal gas that is trapped at every collision, and then either leaves or takes this step, on 15 sites a nm².", "collisions_per_site_and_s_at_10_Pa": [6400.0, 5800.0, 5400.0], "log10_chance_per_collision": {"rev-vdW-DF2": [0.0, 0.0, 0.0], "r²SCAN+rVV10": [0.0, 0.0, 0.0], "optB88-vdW": [0.0, 0.0, 0.0], "RPBE": [0.0, 0.0, -0.1], "range": [0.0, 0.0, 0.1], "range_without_RPBE": [0.0, 0.0, 0.0]}}}, "in_rev-vdW-DF2": {"apart": {"Al(CH3)BrCl*": "Al to 4 Al and 1 Ti; Br to 1 Al; Cl to 1 Al", "Al(CH3)Cl*": "Al to 4 Al and 1 Ti; Cl to 1 Al", "Br*": "Br to 2 Al"}, "along_the_path": {"before": {"eV_against_the_top_on_the_structures_mesh": -0.11, "parting_Al1–Br2_Å": 2.6, "bonded": "Al to 4 Al and 1 Ti; Br to 1 Al; Cl to 1 Al"}, "top": {"eV_against_the_top_on_the_structures_mesh": 0.0, "parting_Al1–Br2_Å": 3.18, "bonded": "Al to 4 Al and 1 Ti; Br to 1 Al; Cl to 1 Al"}, "after": {"eV_against_the_top_on_the_structures_mesh": -0.05, "parting_Al1–Br2_Å": 3.67, "bonded": "Al to 4 Al and 1 Ti; Br to 2 Al; Cl to 1 Al"}}, "at_the_top": {"bonds_to_the_slab_Å": {"Al1–Ti(s)": [2.69], "Al1–Al(s)": [2.86, 2.89, 2.92, 2.97], "Br2–Al(s)": [2.47], "Cl7–Al(s)": [2.35]}, "own_bonds_Å": {"Al1–C3": 1.97, "C3–H4": 1.1, "C3–H5": 1.1, "C3–H6": 1.1, "Al1–Cl7": 2.41}, "bader_charge_e": -1.24, "bader_charges_e": {"Al1": 1.11, "Br2": -0.76, "C3": -0.71, "H4": 0.02, "H5": -0.01, "H6": -0.0, "Cl7": -0.88}, "work_function_eV": {"clean": 4.29, "with_it": 4.69}, "d_band_centre_of_the_bonded_atoms_when_clean_eV": 1.13, "largest_move_of_a_slab_atom_Å": 0.18, "wavenumbers_cm-1": "40i 37 61 72 84 103 126 145 163 179 213 281 607 638 654 1170 1385 1391 2919 2990 3016", "structure_Å": "Al1 0.00 0.00 1.46; Br2 2.01 -2.29 2.39; C3 0.59 1.00 3.05; H4 0.46 0.40 3.96; H5 1.65 1.31 3.00; H6 -0.01 1.92 3.16; Cl7 -1.78 -1.29 2.46; Ti(s) 0.01 0.01 -1.23; Al(s) -2.11 -1.41 0.14; Al(s) 2.16 -1.36 0.10; Al(s) -2.07 1.43 -0.03; Al(s) 2.14 1.42 -0.04"}}, "notes": ["No barrier was sought between the gas and its adsorbed state."], "run_times": ["a search for a fragment's poses with the learned potential PET-MAD (91 atoms): 520 s on 16 vCPUs (AMD EPYC).", "a search for a step's saddles with the learned potential PET-MAD (91 atoms): 693 s on 16 vCPUs (Intel Xeon).", "rev-vdW-DF2 search for a saddle and its ends in our DFT code, with the learned potential PET-MAD choosing the steps, 2 runs (91 atoms): 261 to 576 s each on 16 vCPUs (AMD EPYC).", "rev-vdW-DF2 relaxation of a slab in our DFT code (84 atoms): 24 s on 16 vCPUs (AMD EPYC).", "rev-vdW-DF2 single point on a slab in our DFT code, with a search for lower electronic states, 3 runs (84 to 91 atoms): 22 to 590 s each on 16 vCPUs (AMD EPYC, Intel Xeon).", "r²SCAN+rVV10 single point on a slab in our DFT code, with a search for lower electronic states, 2 runs (84 to 91 atoms): 85 to 407 s each on 16 vCPUs (AMD EPYC, Intel Xeon).", "optB88-vdW single point on a slab in our DFT code, with a search for lower electronic states, 2 runs (84 to 91 atoms): 35 to 71 s each on 16 vCPUs (AMD EPYC).", "RPBE single point on a slab in our DFT code, with a search for lower electronic states, 2 runs (84 to 91 atoms): 26 to 43 s each on 16 vCPUs (AMD EPYC).", "searches for saddles and their ends with a learned potential, and not DFT (91 atoms): 6 s on one shared H100.", "rev-vdW-DF2 force constants of an adsorbate by finite differences in our DFT code, 2 runs (91 atoms): 227 to 448 s each on 16 vCPUs (AMD EPYC, Intel Xeon)."]}